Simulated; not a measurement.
{"property": "core-level binding energies and their shifts (XPS)", "surface": "amorphous SiO₂ with 4.1 Si–CH₃ per nm²", "species": "aniline (aniline), adsorbed whole. No atom of it is within bonding distance of the surface, and it has no ordinary hydrogen bond.", "structure_from": "r²SCAN+rVV10 in our DFT code relaxed it, after a search with a learned potential. It's the lowest structure found in which the adsorbate stays whole, and its reactions, which may lead lower, weren't searched for. In that functional it lies at -0.83 eV from the clean slab and the free adsorbate.", "series": ["Core levels after adsorption of ammonia and the primary amines, RNH2, on amorphous SiO₂ with 4.1 Si–CH₃ per nm², changing the group R", "Core levels after adsorption of substituted benzenes on amorphous SiO₂ with 4.1 Si–CH₃ per nm², changing the substituent", "Core levels after adsorption of aniline on the metals, nitrides and oxides that meet in selective deposition, changing the surface", "Core levels after adsorption of aniline on amorphous SiO₂, changing how the surface is ended"], "slab": "The slab was cut from a glass that the learned potential PET-MAD-S 1.6 quenched from the melt, and that r²SCAN+rVV10 relaxed to zero stress. Its lower part is held, and the cut bonds there are capped with H or OH. That potential chose which silanols to condense, and annealed the top, and r²SCAN+rVV10 then chose among several forms. CH₃ took the place of every silanol's OH, and one Si bears two. Here its cell has 54 O, 29 Si, 31 H, 12 C and N in all, on 1.45 nm², which makes 0.69 of the added species per nm². This is one patch of 1.5 nm² of one glass, whose sites differ from each other and from other patches'. It has strained small rings, and hollows about 5 Å deep. Its CH₃ are crowded, so taking one off can also release strain.", "definition": "A binding energy is the energy that takes one electron out of that atom's core shell, with the other electrons relaxed and the nuclei held, as in the main line of an X-ray photoelectron spectrum (XPS). It counts from the clean face's vacuum level, with the substrate's own lines held where they are on the clean face, as spectra are aligned in practice. A measured spectrum counts from the sample's Fermi level, and so lies several eV lower, so it's the distances between the lines here, the substrate's included, that compare with one. A shift is this line less the other, so that a positive one is a higher binding energy. Its initial-state part is the change in the depth of the shell's Kohn–Sham level without a hole, and its final-state part is the rest, which is negative where the hole is better screened. Satellites, multiplets and vibrations are left out.", "method": "Plane-wave PAW DFT in VASP 6.6.1, in r²SCAN, HSE06 and PBEsol, all on that one structure, with a cutoff of 450 eV, real-space projectors, Gaussian smearing of 0.05 eV, the Γ point, and the Coulomb kernel cut off across the vacuum. The PAW files are O, Si_GW, H, C and N_GW. Each energy is the difference of two self-consistent total energies, with and without the hole (ΔSCF). The hole is spherical and has no spin, and the rest of the core is frozen. The runs have no spin. The electron leaves the slab. Our own classical correction turns the thin slab, with a hole in every cell, into a thick solid with one hole. It treats the hole as a charge in a layered dielectric (after Komsa and Pasquarello, Phys. Rev. Lett. 110, 095505, 2013), whose permittivity is the slab's own answer to a field in r²SCAN. With a hole the bands' fillings are held, with few or no empty bands, so VASP's warnings of too few bands and of their order are expected. The energy is minimised until a step gains under 3 meV, or for at most 16 steps (twice, if those still gain over 30), in PBEsol from the ground state's orbitals, and then in each other functional from the last one's. That aims at the state which grows out of the ground state, though where the hole pulls an empty level down, electrons can drift into it. Charges are Bader's, from critic2, and count the hole's own. They're only a rough guide to a shift, since a hole makes its atom's basin swell, and the border between two atoms of one element moves easily. So a species' gain of Bader electrons overstates what the hole draws from the slab, most of all where its atom is bonded to the surface. A bond here is a distance within about 0.4 Å of the sum of two covalent radii.", "scale": "The calculation gives only differences, so each functional is made to match one measured line of each element, which no shift depends on: N 1s at 405.52 eV in NH3 gas (as given by Jana and Herbert, 2023); C 1s at 290.84 eV in CH4 gas (as given by Wang and Chong, 2025); O 1s at 539.9 eV in H2O gas (as given by Ozaki et al., 2016); Si 2p3/2 at 107.1 eV in SiH4 gas (our estimate from the 107.3 eV that Ozaki et al., 2016 give for Si 2p, which we take for the doublet's centre).", "known_errors": "Our lab check was on OH, water and small molecules on oxides, half of them on TiO₂. r²SCAN missed 14 measured shifts between two lines of one element in one sample by 0.30 eV on average, or 11% of their mean size (HSE06 by 0.31 eV and PBEsol by 0.29 eV), and by 1.1 at most, and had the right sign in 14 of the 14 of 0.2 eV or more. It missed 4 distances between lines of unlike elements by 0.34 eV on average, or 0.16% (HSE06 by 0.26 eV and PBEsol by 0.53 eV), and by 0.5 at most. That met our own marks. It had no case like this one, with such a species on this sort of substrate, so these values' errors may be larger. On the molecules by which we chose the PAW files, r²SCAN's shifts differed on average from those of all-electron PySCF, whose whole core relaxes, by 0.04 eV for N (1%; 8 molecules; 0.02 eV in the final-state part alone), 0.05 eV for C (1%; 10 molecules; 0.03 eV in the final-state part alone), 0.03 eV for O (2%; 8 molecules; 0.05 eV in the final-state part alone) and 0.18 eV for Si (7%; 6 molecules; 0.11 eV in the final-state part alone). In tests on a few insulators and semiconductors, a line moved by 0.03 eV on average and 0.16 at most with the holes twice as far apart, at the same coverage (21 holes, in PBEsol); by 0.03 eV on average and 0.10 at most with a thicker slab (9 holes, in PBEsol); by 0.01 eV on average and 0.08 at most with a finer k-mesh (15 holes, in PBEsol); by 0.03 eV on average and 0.13 at most with a cutoff of 600 eV and exact projectors (9 holes, in r²SCAN). Between our thin slabs of one compound, the distance of the substrate's own lines from each other varies by up to about 0.4 eV (0.7 in SrTiO₃). No shift of a surface species from a free molecule was checked against measurements, and such a one also has the error of the face's vacuum level. The lines are for this coverage, and include the field of the species in the other cells. In three PBEsol tests outside metals, a quarter of the coverage moved a line by 0.14 to 0.37 eV, or 14 to 27% of the species' change to the vacuum level. A line also depends on its structure: bonds 0.02 Å shorter moved one molecule's Hf 4f by 0.22 eV.", "substrate": {"about": "Its own lines are of a hole on one atom near the clean slab's middle, which is only 5 Å under its outermost atoms, moved by their initial-state shifts to the mean of that element's atoms there.", "binding_energy_eV": {"Si 2p3/2": {"r²SCAN": 108.09, "HSE06": 108.1, "PBEsol": 107.83}, "O 1s": {"r²SCAN": 537.34, "HSE06": 537.28, "PBEsol": 537.31}}, "standard_deviation_of_those_atoms'_levels_in_r²SCAN_eV": {"Si": 0.22, "O": 0.18}, "electronic_permittivity_in_the_slab's_middle_in_r²SCAN": 2.3, "change_of_the_vacuum_level_from_the_clean_face's_in_r²SCAN_eV": 0.19}, "lines": [{"line": "N 1s", "atom": "N1", "which_is": "N in aniline (which has no bond to the surface), bonded to 2 H and C", "atoms_like_it_with_itself": 1, "bond_lengths_ang": {"H": [1.01, 1.01], "C": [1.38]}, "height_over_the_clean_face's_outermost_heavy_atom_ang": -2.7, "binding_energy_eV": {"r²SCAN": 403.64, "HSE06": 403.63, "PBEsol": 403.6}, "shifts": [{"from": "free aniline's N bonded to 2 H and C", "eV": {"r²SCAN": -1.64, "HSE06": -1.65, "PBEsol": -1.71}, "initial-state_part_in_r²SCAN_eV": -0.53, "final-state_part_in_r²SCAN_eV": -1.11}], "in_r²SCAN": {"bader_charge_without_and_with_the_hole_e": [-1.28, -1.28], "species'_gain_of_bader_electrons_with_the_hole": 0.08, "correction_for_the_hole's_images_already_included_eV": 2.17}}, {"line": "C 1s", "atom": "C2", "which_is": "C in aniline (which has no bond to the surface), bonded to N and 2 C", "atoms_like_it_with_itself": 1, "bond_lengths_ang": {"N": [1.38], "C": [1.4, 1.4]}, "height_over_the_clean_face's_outermost_heavy_atom_ang": -1.6, "binding_energy_eV": {"r²SCAN": 290.1, "HSE06": 290.16, "PBEsol": 290.1}, "shifts": [{"from": "free aniline's C bonded to N and 2 C", "eV": {"r²SCAN": -1.24, "HSE06": -1.25, "PBEsol": -1.3}, "initial-state_part_in_r²SCAN_eV": -0.35, "final-state_part_in_r²SCAN_eV": -0.89}], "in_r²SCAN": {"bader_charge_without_and_with_the_hole_e": [0.41, -0.83], "species'_gain_of_bader_electrons_with_the_hole": 0.08, "correction_for_the_hole's_images_already_included_eV": 2.24}}, {"line": "C 1s", "atom": "C3", "which_is": "C in aniline (which has no bond to the surface), bonded to H and 2 C", "atoms_like_it_with_itself": 5, "bond_lengths_ang": {"H": [1.09], "C": [1.39, 1.4]}, "height_over_the_clean_face's_outermost_heavy_atom_ang": -0.5, "binding_energy_eV": {"r²SCAN": 288.71, "HSE06": 288.75, "PBEsol": 288.75}, "shifts": [{"from": "free aniline's C bonded to H and 2 C (the one at 289.86 eV in r²SCAN, 1.39 and 1.40 Å from its heavy neighbours)", "eV": {"r²SCAN": -1.15, "HSE06": -1.17, "PBEsol": -1.21}, "initial-state_part_in_r²SCAN_eV": -0.28, "final-state_part_in_r²SCAN_eV": -0.87}], "in_r²SCAN": {"bader_charge_without_and_with_the_hole_e": [-0.18, -1.28], "species'_gain_of_bader_electrons_with_the_hole": 0.07, "range_of_the_like_atoms'_initial-state_shifts_from_this_one_eV": [-0.12, 0.17], "correction_for_the_hole's_images_already_included_eV": 2.26}}], "agreement_of_the_functionals": {"shifts_whose_sign_they_agree_on": 3, "shifts_whose_sign_they_disagree_on": 0, "their_mean_span": "0.06 eV, or 5% of the shifts' mean size"}, "clean_face's_top_atoms'_binding_energies_in_r²SCAN_eV": ["C bonded to 3 H and Si, 0.7 Å deep: 289.31"], "structure": {"about": "In Å, with z along the outward normal. The atoms with lines are numbered, and the rest of the species and the slab's nearest atoms follow.", "cell_ang": [[12.048, 0.0, 0.0], [-0.184, 12.041, 0.0], [0.0, 0.0, 22.0]], "atoms": ["N1 0.00 0.00 0.00", "C2 -0.54 -0.74 1.04", "C3 -0.91 -0.10 2.24", "C -0.66 -2.13 0.95", "C -1.14 -2.86 2.03", "C -1.50 -2.23 3.22", "C -1.38 -0.85 3.31", "H -0.31 0.96 -0.07", "H 0.02 -0.45 -0.90", "H -0.37 -2.63 0.04", "H -1.20 -3.94 1.94", "H -1.86 -2.81 4.06", "H -1.65 -0.35 4.23", "H -0.81 0.97 2.32", "O -0.41 2.05 -2.19", "O -2.78 14.25 0.02", "H 1.80 0.41 1.82", "H -3.71 0.75 2.83", "O -2.78 9.01 -1.58", "O -1.77 6.68 -0.52", "H 1.38 10.18 2.74", "O 2.32 9.76 -0.22", "O 0.01 5.68 1.17", "O 1.51 7.69 1.17", "O -3.11 11.65 -1.12", "H -4.15 -4.23 1.97", "O -0.38 10.80 -3.78", "Si 0.43 3.42 -1.86", "O 1.86 2.97 -1.26", "Si -3.58 13.21 -0.97", "H 2.18 2.13 1.86", "Si -1.17 5.32 0.16", "O 1.76 9.67 -2.94", "Si 2.62 8.86 1.15", "Si -2.72 7.37 -1.64", "O -0.59 4.26 -0.92", "C 2.60 1.13 2.01", "H -4.56 -0.58 2.06"]}, "run_times": ["the ground state of a slab in VASP, in PBEsol and then r²SCAN and then HSE06, with its answer to a field (127 atoms): 878 s on 16 vCPUs (AMD EPYC).", "a core hole of a slab in VASP, in PBEsol and then r²SCAN and then HSE06, 3 runs (127 atoms): 511 to 555 s each on 16 vCPUs (AMD EPYC, Intel Xeon)."]}